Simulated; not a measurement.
{"formula": "Cs6CdS4", "space_group": "P6_3mc", "property": "Bader charges", "method": {"name": "r²SCAN+rVV10, with Bader's analysis of the density", "program": "our DFT code", "known_error": "In our tests on over 100 crystals, our DFT code's and VASP's mean charges of an element differed by 0.01 e in the median, and by about 0.3 e at most, in perchlorates, where our DFT code's match a calculation with all the electrons."}, "notes": ["A Bader charge is not an oxidation state: in a salt it's usually smaller, and in an alloy it also counts how the atoms share the space.", "Our own script averages the atoms' charges, and gives any maximum of the density on a bond between two like atoms of a non-metal or metalloid to those atoms.", "The remaining notes are on the crystal's structure and ground state.", "The gap in r²SCAN+rVV10 is typically 20 to 30% too narrow, by our tests."], "structure": {"cell": {"a": 10.709, "c": 8.299}, "sites": [["Cs", "6c", 0.1465, 0.8535, 0], ["Cs", "6c", 0.4698, 0.5302, 0.3168], ["Cd", "2b", "1/3", "2/3", 0.7033], ["S", "2b", "1/3", "2/3", 0.0169], ["S", "6c", 0.1993, 0.8007, 0.6085]], "relaxed_in": "r²SCAN+rVV10", "starting_structure": "a calculated one from the Alexandria database"}, "values": {"mean_charges_e": {"Cs": 0.76, "Cd": 0.81, "S": -1.34}, "mean_basin_volumes_Å3": {"Cs": 38.0, "Cd": 20.0, "S": 37.4}}, "ground_state": {"method": "r²SCAN+rVV10", "program": "our DFT code", "energy_above_hull_meV_per_atom": 0, "magnetic_order": "none"}, "notes_on_the_results": {"notes": ["The basins leave out 4% of the cell, where the density is under 0.001 electrons per bohr³."]}, "run_times": {"this_property": ["Our DFT code, r²SCAN+rVV10 single point with Bader charges (22 atoms, 80 k-points): 31 s on 16 vCPUs (Intel Xeon)."]}}